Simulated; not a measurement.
{"material": "InP/MgSe₀.₉₃₇₅Te₀.₀₆₂₅ on InP(110)", "family": "junctions between semiconductors of different families", "design": {"substrate": "InP", "face": "110", "first": "InP", "second": "MgSe0.9375Te0.0625"}, "junction": "InP/MgSe₀.₉₃₇₅Te₀.₀₆₂₅ on InP(110)", "substrate": "InP", "face": "110", "method": "VASP. Each layer is strained to the substrate's lattice and relaxed in r²SCAN+rVV10. Its band edges are HSE06's, plus the shift that spin–orbit coupling gives the valence edge in r²SCAN. A superlattice of the two, relaxed in r²SCAN, lines them up. An alloy's conduction edge is the centre of its lowest unfolded valley. Its valence edge comes from the centre of its cell's three top levels, split again by the standard three-band formula, with its parents' calculated splitting under this strain and the cell's own strength of spin–orbit coupling.", "check_against_measurements": {"summary": "Against 14 measured junctions between families, the barrier for holes missed by 0.38 eV on average and by up to 0.75. Ten have germanium or its tin alloy as one side, six of them from one laboratory, and all ten steps came out too large in size. Only two join a III–V to a II–VI, and both came out about 0.2 eV too small. The other two, with silicon and copper chloride, came out 0.6 eV too small, and silicon-rich layers were left out of these rules after that was seen. Ten were measured on (001), where the offset depends on the interface's make-up, and all were calculated on (110). Barriers for electrons missed by 0.34 on average, their changes were no better than predicting none, and the gaps weren't scored.", "properties": {"barrier for holes": {"bar": "missed, with values 0.38 eV off on average against a bar of 0.34, though its error in a change is 0.17 where predicting no change has 0.49", "least_change_taken_as_resolved": "0.65 eV"}}, "failed": {"barrier for electrons": "an error in a change of 0.34 eV, against a bar of 0.17 and 0.33 for predicting no change"}}, "limits": "The atoms are at rest and the interfaces abrupt. Each layer is taken as coherent and uniform, whether or not it could be grown so. This method's gaps are mostly too small, by up to about 0.3 eV in cubic III–V compounds, 0.5 in cubic II–VI ones and 0.9 in ZnO, so it can close a narrow gap that is really open. Real interfaces between families mix and dope each other, which is left out. Against the centre of the top levels in cells of 256 atoms, in r²SCAN without spin–orbit coupling, an alloy's valence edge was mostly within 0.04 eV, but up to 0.12 too low in alloys of very unlike anions, whose highest, partly localised level lay up to 0.18 above it. The small cell also mixes the valleys, so the conduction edge can lie 0.3 eV above the cell's lowest level, and is then uncertain by about 0.1.", "definition": "A barrier is the step in energy that a carrier meets in passing from the first layer into the second, as the mean of the superlattice's two interfaces. For electrons it is the second layer's conduction edge less the first's, and for holes the first layer's valence edge less the second's.", "barriers_eV": {"HSE06": {"electrons": 0.755, "holes": 1.166}, "HSE06 with spin–orbit coupling": {"electrons": 0.755, "holes": 1.059}}, "alignment_as_calculated": "of type I, with both carriers in the first layer", "first_layer": {"material": "InP", "cell": "four atoms", "unstrained_a_by_Vegards_law_A": 5.885, "mean_strain_in_plane_percent": 0.0, "strain_along_growth_axis_percent": -0.0, "mean_tensile_stress_in_plane_GPa": -0.0, "mean_bond_lengths_A": {"In–P": 2.548}, "band_gap_eV": {"HSE06": 1.411, "HSE06 with spin–orbit coupling": 1.384}, "HSE06_valleys_above_conduction_edge_eV": {"Γ": [0.0], "L": [0.81, 0.81, 0.81, 0.81], "X": [0.97, 0.97, 0.97], "Δ": [1.04, 1.04, 1.04]}, "r2SCAN_splitting_of_top_two_valence_bands_eV": 0.0, "structure_before_relaxing": {"cell_A": [[4.161, 0.0, 0.0], [0.0, 5.885, 0.0], [0.0, 0.0, 4.161]], "symbols": ["In", "P", "In", "P"], "positions_A": [[0.0, 0.0, 1.04], [0.0, 1.471, 3.121], [2.081, 2.942, 3.121], [2.081, 4.414, 1.04]]}, "structure_after_relaxing": {"cell_A": [[4.161, 0.0, 0.0], [0.0, 5.885, 0.0], [0.0, 0.0, 4.161]], "symbols": ["In", "P", "In", "P"], "positions_A": [[0.0, 0.0, 1.04], [0.0, 1.471, 3.121], [2.081, 2.942, 3.121], [2.081, 4.414, 1.04]]}}, "second_layer": {"material": "MgSe0.9375Te0.0625", "cell": "one special quasirandom structure of 32 atoms", "unstrained_a_by_Vegards_law_A": 5.966, "mean_strain_in_plane_percent": -1.36, "strain_along_growth_axis_percent": 1.27, "mean_tensile_stress_in_plane_GPa": -1.0, "mean_bond_lengths_A": {"Mg–Se": 2.562, "Mg–Te": 2.725}, "band_gap_eV": {"HSE06": 3.333, "HSE06 with spin–orbit coupling": 3.198}, "HSE06_valleys_above_conduction_edge_eV": {"Γ": [0.0], "X": [0.62, 0.62, 0.58], "Δ": [0.8, 0.8, 0.77], "L": [1.64, 1.64, 1.5, 1.5]}, "splitting_of_top_two_valence_bands_from_its_parents_under_this_strain_eV": 0.082, "small_cells_own_highest_level_above_the_valence_edge_eV": 0.037, "structure_before_relaxing": {"cell_A": [[8.323, 0.0, 0.0], [0.0, 11.77, 0.0], [0.0, 0.0, 8.507]], "symbols": ["Mg", "Se", "Mg", "Se", "Mg", "Se", "Mg", "Se", "Mg", "Se", "Mg", "Se", "Mg", "Se", "Mg", "Se", "Mg", "Se", "Mg", "Se", "Mg", "Se", "Mg", "Se", "Mg", "Se", "Mg", "Se", "Mg", "Se", "Mg", "Te"], "positions_A": [[0.0, 0.0, 1.063], [0.0, 1.471, 3.19], [2.081, 2.942, 3.19], [2.081, 4.414, 1.063], [0.0, 0.0, 5.317], [0.0, 1.471, 7.443], [2.081, 2.942, 7.443], [2.081, 4.414, 5.317], [0.0, 5.885, 1.063], [0.0, 7.356, 3.19], [2.081, 8.828, 3.19], [2.081, 10.299, 1.063], [0.0, 5.885, 5.317], [0.0, 7.356, 7.443], [2.081, 8.828, 7.443], [2.081, 10.299, 5.317], [4.161, 0.0, 1.063], [4.161, 1.471, 3.19], [6.242, 2.942, 3.19], [6.242, 4.414, 1.063], [4.161, 0.0, 5.317], [4.161, 1.471, 7.443], [6.242, 2.942, 7.443], [6.242, 4.414, 5.317], [4.161, 5.885, 1.063], [4.161, 7.356, 3.19], [6.242, 8.828, 3.19], [6.242, 10.299, 1.063], [4.161, 5.885, 5.317], [4.161, 7.356, 7.443], [6.242, 8.828, 7.443], [6.242, 10.299, 5.317]]}, "structure_after_relaxing": {"cell_A": [[8.323, 0.0, 0.0], [0.0, 11.77, 0.0], [0.0, 0.0, 8.544]], "symbols": ["Mg", "Se", "Mg", "Se", "Mg", "Se", "Mg", "Se", "Mg", "Se", "Mg", "Se", "Mg", "Se", "Mg", "Se", "Mg", "Se", "Mg", "Se", "Mg", "Se", "Mg", "Se", "Mg", "Se", "Mg", "Se", "Mg", "Se", "Mg", "Te"], "positions_A": [[0.004, 0.022, 1.08], [0.019, 1.496, 3.186], [2.081, 2.997, 3.187], [2.081, 4.394, 1.055], [0.113, 0.127, 5.35], [0.021, 1.491, 7.507], [2.081, 2.996, 7.466], [2.081, 4.413, 5.33], [0.004, 5.857, 1.079], [0.028, 7.297, 3.19], [2.081, 8.834, 3.189], [2.081, 10.285, 1.064], [-0.002, 5.906, 5.354], [0.021, 7.307, 7.505], [2.081, 8.838, 7.476], [2.081, 10.273, 5.333], [4.157, 0.022, 1.081], [4.142, 1.496, 3.186], [6.242, 2.957, 3.204], [6.242, 4.379, 1.061], [4.049, 0.127, 5.35], [4.141, 1.491, 7.507], [6.242, 2.947, 7.464], [6.242, 4.4, 5.339], [4.158, 5.856, 1.079], [4.133, 7.297, 3.19], [6.242, 8.721, 3.078], [6.242, 10.298, 1.066], [4.164, 5.906, 5.354], [4.141, 7.307, 7.505], [6.242, 8.758, 7.574], [6.242, 10.285, 5.318]]}}, "superlattice_before_relaxing": {"cell_A": [[8.323, 0.0, 0.0], [0.0, 11.77, 0.0], [0.0, 0.0, 33.734]], "symbols": ["In", "P", "In", "P", "In", "P", "In", "P", "In", "P", "In", "P", "In", "P", "In", "P", "In", "P", "In", "P", "In", "P", "In", "P", "In", "P", "In", "P", "In", "P", "In", "P", "In", "P", "In", "P", "In", "P", "In", "P", "In", "P", "In", "P", "In", "P", "In", "P", "In", "P", "In", "P", "In", "P", "In", "P", "In", "P", "In", "P", "In", "P", "In", "P", "Mg", "Se", "Mg", "Se", "Mg", "Se", "Mg", "Se", "Mg", "Se", "Mg", "Se", "Mg", "Se", "Mg", "Se", "Mg", "Se", "Mg", "Se", "Mg", "Se", "Mg", "Se", "Mg", "Se", "Mg", "Se", "Mg", "Se", "Mg", "Te", "Mg", "Se", "Mg", "Se", "Mg", "Se", "Mg", "Se", "Mg", "Se", "Mg", "Se", "Mg", "Se", "Mg", "Se", "Mg", "Se", "Mg", "Se", "Mg", "Se", "Mg", "Se", "Mg", "Se", "Mg", "Se", "Mg", "Se", "Mg", "Te"], "positions_A": [[0.0, 0.0, 1.04], [0.0, 1.471, 3.121], [2.081, 2.942, 3.121], [2.081, 4.414, 1.04], [0.0, 0.0, 5.202], [0.0, 1.471, 7.282], [2.081, 2.942, 7.282], [2.081, 4.414, 5.202], [0.0, 0.0, 9.363], [0.0, 1.471, 11.444], [2.081, 2.942, 11.444], [2.081, 4.414, 9.363], [0.0, 0.0, 13.524], [0.0, 1.471, 15.605], [2.081, 2.942, 15.605], [2.081, 4.414, 13.524], [0.0, 5.885, 1.04], [0.0, 7.356, 3.121], [2.081, 8.828, 3.121], [2.081, 10.299, 1.04], [0.0, 5.885, 5.202], [0.0, 7.356, 7.282], [2.081, 8.828, 7.282], [2.081, 10.299, 5.202], [0.0, 5.885, 9.363], [0.0, 7.356, 11.444], [2.081, 8.828, 11.444], [2.081, 10.299, 9.363], [0.0, 5.885, 13.524], [0.0, 7.356, 15.605], [2.081, 8.828, 15.605], [2.081, 10.299, 13.524], [4.161, 0.0, 1.04], [4.161, 1.471, 3.121], [6.242, 2.942, 3.121], [6.242, 4.414, 1.04], [4.161, 0.0, 5.202], [4.161, 1.471, 7.282], [6.242, 2.942, 7.282], [6.242, 4.414, 5.202], [4.161, 0.0, 9.363], [4.161, 1.471, 11.444], [6.242, 2.942, 11.444], [6.242, 4.414, 9.363], [4.161, 0.0, 13.524], [4.161, 1.471, 15.605], [6.242, 2.942, 15.605], [6.242, 4.414, 13.524], [4.161, 5.885, 1.04], [4.161, 7.356, 3.121], [6.242, 8.828, 3.121], [6.242, 10.299, 1.04], [4.161, 5.885, 5.202], [4.161, 7.356, 7.282], [6.242, 8.828, 7.282], [6.242, 10.299, 5.202], [4.161, 5.885, 9.363], [4.161, 7.356, 11.444], [6.242, 8.828, 11.444], [6.242, 10.299, 9.363], [4.161, 5.885, 13.524], [4.161, 7.356, 15.605], [6.242, 8.828, 15.605], [6.242, 10.299, 13.524], [0.004, 0.022, 17.726], [0.019, 1.496, 19.832], [2.081, 2.997, 19.832], [2.081, 4.394, 17.701], [0.113, 0.127, 21.995], [0.021, 1.491, 24.153], [2.081, 2.996, 24.111], [2.081, 4.413, 21.976], [0.004, 5.857, 17.724], [0.028, 7.297, 19.836], [2.081, 8.834, 19.835], [2.081, 10.285, 17.709], [8.32, 5.906, 21.999], [0.021, 7.307, 24.15], [2.081, 8.838, 24.122], [2.081, 10.273, 21.978], [4.157, 0.022, 17.726], [4.142, 1.496, 19.832], [6.242, 2.957, 19.849], [6.242, 4.379, 17.707], [4.049, 0.127, 21.996], [4.141, 1.491, 24.153], [6.242, 2.947, 24.109], [6.242, 4.4, 21.984], [4.158, 5.856, 17.724], [4.133, 7.297, 19.836], [6.242, 8.721, 19.724], [6.242, 10.298, 17.711], [4.164, 5.906, 21.999], [4.141, 7.307, 24.151], [6.242, 8.758, 24.219], [6.242, 10.285, 21.963], [0.004, 0.022, 26.27], [0.019, 1.496, 28.376], [2.081, 2.997, 28.377], [2.081, 4.394, 26.245], [0.113, 0.127, 30.54], [0.021, 1.491, 32.697], [2.081, 2.996, 32.655], [2.081, 4.413, 30.52], [0.004, 5.857, 26.268], [0.028, 7.297, 28.38], [2.081, 8.834, 28.379], [2.081, 10.285, 26.254], [8.32, 5.906, 30.544], [0.021, 7.307, 32.695], [2.081, 8.838, 32.666], [2.081, 10.273, 30.523], [4.157, 0.022, 26.27], [4.142, 1.496, 28.376], [6.242, 2.957, 28.394], [6.242, 4.379, 26.251], [4.049, 0.127, 30.54], [4.141, 1.491, 32.697], [6.242, 2.947, 32.654], [6.242, 4.4, 30.528], [4.158, 5.856, 26.268], [4.133, 7.297, 28.38], [6.242, 8.721, 28.268], [6.242, 10.298, 26.256], [4.164, 5.906, 30.544], [4.141, 7.307, 32.695], [6.242, 8.758, 32.764], [6.242, 10.285, 30.508]]}, "superlattice_after_relaxing": {"cell_A": [[8.323, 0.0, 0.0], [0.0, 11.77, 0.0], [0.0, 0.0, 33.734]], "symbols": ["In", "P", "In", "P", "In", "P", "In", "P", "In", "P", "In", "P", "In", "P", "In", "P", "In", "P", "In", "P", "In", "P", "In", "P", "In", "P", "In", "P", "In", "P", "In", "P", "In", "P", "In", "P", "In", "P", "In", "P", "In", "P", "In", "P", "In", "P", "In", "P", "In", "P", "In", "P", "In", "P", "In", "P", "In", "P", "In", "P", "In", "P", "In", "P", "Mg", "Se", "Mg", "Se", "Mg", "Se", "Mg", "Se", "Mg", "Se", "Mg", "Se", "Mg", "Se", "Mg", "Se", "Mg", "Se", "Mg", "Se", "Mg", "Se", "Mg", "Se", "Mg", "Se", "Mg", "Se", "Mg", "Se", "Mg", "Te", "Mg", "Se", "Mg", "Se", "Mg", "Se", "Mg", "Se", "Mg", "Se", "Mg", "Se", "Mg", "Se", "Mg", "Se", "Mg", "Se", "Mg", "Se", "Mg", "Se", "Mg", "Se", "Mg", "Se", "Mg", "Se", "Mg", "Se", "Mg", "Te"], "positions_A": [[0.005, -0.051, 1.126], [-0.001, 1.52, 3.12], [2.081, 2.99, 3.108], [2.081, 4.406, 1.006], [0.001, 0.046, 5.205], [0.001, 1.517, 7.287], [2.081, 2.99, 7.285], [2.081, 4.455, 5.199], [0.001, 0.047, 9.373], [0.001, 1.514, 11.459], [2.081, 2.99, 11.449], [2.081, 4.459, 9.368], [0.001, 0.058, 13.558], [-0.001, 1.456, 15.679], [2.081, 2.875, 15.505], [2.081, 4.466, 13.531], [0.004, 5.824, 1.149], [-0.002, 7.416, 3.124], [2.081, 8.888, 3.089], [2.081, 10.289, 0.963], [0.0, 5.931, 5.203], [0.0, 7.4, 7.288], [2.081, 8.873, 7.281], [2.081, 10.34, 5.192], [0.0, 5.93, 9.372], [0.001, 7.396, 11.459], [2.081, 8.873, 11.453], [2.081, 10.343, 9.368], [0.001, 5.943, 13.559], [-0.003, 7.354, 15.673], [2.081, 8.776, 15.526], [2.081, 10.352, 13.537], [4.156, -0.051, 1.126], [4.163, 1.52, 3.12], [6.242, 2.998, 3.091], [6.242, 4.407, 0.975], [4.16, 0.046, 5.205], [4.161, 1.517, 7.287], [6.242, 2.989, 7.281], [6.242, 4.455, 5.191], [4.161, 0.047, 9.373], [4.161, 1.514, 11.459], [6.242, 2.989, 11.453], [6.242, 4.458, 9.368], [4.161, 0.058, 13.558], [4.163, 1.456, 15.679], [6.242, 2.884, 15.521], [6.242, 4.467, 13.537], [4.158, 5.824, 1.149], [4.164, 7.416, 3.124], [6.242, 8.895, 3.122], [6.242, 10.298, 1.008], [4.161, 5.931, 5.203], [4.161, 7.4, 7.288], [6.242, 8.871, 7.291], [6.242, 10.345, 5.215], [4.161, 5.93, 9.372], [4.161, 7.396, 11.459], [6.242, 8.87, 11.445], [6.242, 10.345, 9.369], [4.16, 5.943, 13.559], [4.164, 7.354, 15.673], [6.242, 8.78, 15.495], [6.242, 10.357, 13.516], [0.005, 0.017, 17.731], [0.019, 1.466, 19.857], [2.081, 2.96, 19.85], [2.081, 4.386, 17.721], [0.106, 0.08, 22.001], [0.015, 1.46, 24.15], [2.081, 2.953, 24.126], [2.081, 4.372, 21.991], [0.005, 5.883, 17.698], [0.029, 7.258, 19.857], [2.081, 8.789, 19.877], [2.081, 10.268, 17.772], [8.32, 5.858, 22.004], [0.025, 7.278, 24.142], [2.081, 8.808, 24.126], [2.081, 10.245, 21.995], [4.157, 0.017, 17.731], [4.142, 1.466, 19.857], [6.242, 2.92, 19.879], [6.242, 4.382, 17.757], [4.055, 0.08, 22.001], [4.147, 1.46, 24.15], [6.242, 2.926, 24.12], [6.242, 4.368, 21.998], [4.156, 5.883, 17.698], [4.132, 7.258, 19.857], [6.242, 8.676, 19.723], [6.242, 10.275, 17.722], [4.164, 5.858, 22.004], [4.136, 7.278, 24.142], [6.242, 8.713, 24.219], [6.242, 10.239, 21.96], [0.007, -0.018, 26.253], [0.015, 1.46, 28.355], [2.081, 2.952, 28.361], [2.081, 4.364, 26.244], [0.106, 0.07, 30.499], [0.016, 1.481, 32.641], [2.081, 3.004, 32.678], [2.081, 4.364, 30.498], [0.011, 5.832, 26.25], [0.027, 7.271, 28.362], [2.081, 8.803, 28.361], [2.081, 10.254, 26.246], [8.321, 5.847, 30.5], [0.025, 7.291, 32.635], [2.081, 8.847, 32.649], [2.081, 10.241, 30.485], [4.155, -0.018, 26.253], [4.147, 1.46, 28.355], [6.242, 2.926, 28.369], [6.242, 4.365, 26.245], [4.055, 0.07, 30.499], [4.145, 1.481, 32.641], [6.242, 2.971, 32.654], [6.242, 4.363, 30.492], [4.15, 5.832, 26.25], [4.135, 7.271, 28.362], [6.242, 8.7, 28.258], [6.242, 10.264, 26.243], [4.163, 5.847, 30.5], [4.136, 7.291, 32.635], [6.242, 8.741, 32.794], [6.242, 10.233, 30.508]]}, "run_times": ["r²SCAN+rVV10 relaxation of a strained layer in VASP, 2 runs (4 to 32 atoms): 53 to 5,243 s each on 16 vCPUs (Intel Xeon).", "r²SCAN and HSE06 levels of a strained layer in VASP, 2 runs (4 to 32 atoms): 90 to 2,726 s each on 16 vCPUs (AMD EPYC, Intel Xeon).", "r²SCAN levels of a strained layer, without and with spin–orbit coupling, in VASP, 2 runs (4 to 32 atoms): 52 to 1,052 s each on 16 vCPUs (Intel Xeon).", "r²SCAN relaxation of the superlattice in VASP (128 atoms): 4,484 s on 60 vCPUs (AMD EPYC)."]}